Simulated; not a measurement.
{"formula": "Sr3O2(SO4)", "space_group": "Cmc2_1", "property": "electric field gradients and quadrupole couplings", "method": {"name": "r²SCAN", "program": "dft", "known_error": "In our tests on 74 crystals, 83 quadrupole couplings of various elements lay typically 10% from the measured ones, and within 25% four times in five, though small ones can be far off."}, "notes": ["The gradients are for atoms at rest. Vzz is the tensor's principal value of largest size. A coupling is the size of eQVzz/h, for the isotope's tabulated quadrupole moment Q (Stone, IAEA, INDC(NDS)-0833, 2021). A site's number counts its element's sites in the structure's order.", "The remaining notes are on the crystal's structure and ground state.", "The gap in r²SCAN is typically 20 to 30% too narrow, by our tests."], "caution": "Some of these results are doubtful; see the notes after them.", "structure": {"cell": {"a": 9.627, "b": 11.678, "c": 6.05}, "sites": [["Sr", "4a", 0, 0.0882, 0], ["Sr", "8b", 0.2131, 0.3976, 0.002], ["S", "4a", 0, 0.3252, 0.5039], ["O", "4a", 0, 0.2951, 0.7445], ["O", "4a", 0, 0.4517, 0.4792], ["O", "8b", 0.1255, 0.2773, 0.3954], ["O", "8b", 0.163, 0.0012, 0.25]], "relaxed_in": "r²SCAN", "starting_structure": "a calculated one from the Alexandria database"}, "values": {"sites": {"Sr1": {"Vzz_1e21_V_per_m2": 12.6, "asymmetry": 0.15, "isotope": "87Sr", "quadrupole_coupling_size_MHz": 93.2, "highest_NQR_line_MHz": 15.5}, "Sr2": {"Vzz_1e21_V_per_m2": 6.95, "asymmetry": 0.32, "isotope": "87Sr", "quadrupole_coupling_size_MHz": 51.3, "highest_NQR_line_MHz": 8.48}, "S": {"Vzz_1e21_V_per_m2": 0.77, "asymmetry": 0.04, "isotope": "33S", "quadrupole_coupling_size_MHz": 1.29, "highest_NQR_line_MHz": 0.644}, "O1": {"Vzz_1e21_V_per_m2": 14.2, "asymmetry": 0.05, "Vzz_axis": "towards a neighbouring S", "isotope": "17O", "quadrupole_coupling_size_MHz": 8.76, "highest_NQR_line_MHz": 2.63}, "O2": {"Vzz_1e21_V_per_m2": 13.8, "asymmetry": 0.01, "Vzz_axis": "towards a neighbouring S", "isotope": "17O", "quadrupole_coupling_size_MHz": 8.52, "highest_NQR_line_MHz": 2.55}, "O3": {"Vzz_1e21_V_per_m2": 13.7, "asymmetry": 0.13, "Vzz_axis": "towards a neighbouring S", "isotope": "17O", "quadrupole_coupling_size_MHz": 8.46, "highest_NQR_line_MHz": 2.53}, "O4": {"Vzz_1e21_V_per_m2": -1.78, "asymmetry": 0.8, "Vzz_axis": "at 39° to its shortest bond (to Sr)", "isotope": "17O", "quadrupole_coupling_size_MHz": 1.1, "highest_NQR_line_MHz": 0.301}}}, "ground_state": {"method": "r²SCAN", "program": "dft", "energy_above_hull_meV_per_atom": 110, "magnetic_order": "none"}, "notes_on_the_results": {"notes": ["By Löwdin's projections, O1's p orbital along the axis of Vzz holds 1.43 electrons, and the two across it 1.78 each on average; O2's p orbital along the axis of Vzz holds 1.43 electrons, and the two across it 1.78 each on average; O3's p orbital along the axis of Vzz holds 1.43 electrons, and the two across it 1.78 each on average. These counts move charge from anions to cations, so they compare only between sites with like neighbours, and to about 0.03 electron. In our tests such counts followed large changes of a gradient, but not always those of about 10%.", "Where the asymmetry is near 1, Vzz's sign and axis say little."]}, "run_times": {"this_property": ["r²SCAN single point with electric field gradients (20 atoms, 120 k-points): 31 s on 4 vCPUs (AMD EPYC).", "r²SCAN single point (20 atoms, 120 k-points): 38 s on 4 vCPUs (AMD EPYC).", "Together these used 4.6 vCPU-minutes."]}}